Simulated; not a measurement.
{"formula": "LaIrSi", "space_group": "P4/nmm", "property": "electric field gradients and quadrupole couplings", "method": {"name": "r²SCAN", "program": "dft", "known_error": "These runs use's own PAW data, which differ from the ground state's."}, "notes": ["The gradients are for atoms at rest. Vzz is the tensor's principal value of largest size. A coupling is the size of eQVzz/h, for the isotope's tabulated quadrupole moment Q (Stone, IAEA, INDC(NDS)-0833, 2021).", "Spin–orbit coupling is left out, which can move the gradients at and beside Ir. In our tests it moved some heavy elements' by next to nothing, and Bi's in Bi₂Se₃ by over half.", "The remaining notes are on the crystal's structure and ground state.", "In an intermetallic compound, boride, carbide or silicide of a transition metal, the gap in r²SCAN can be too wide as well as too narrow."], "caution": "The crystal's structure or ground state is in some doubt; see the notes after the results.", "values": {"sites": {"La": {"Vzz_1e21_V_per_m2": -7.65, "asymmetry": 0.0, "isotope": "139La", "quadrupole_coupling_size_MHz": 38.1, "highest_NQR_line_MHz": 8.16}, "Ir": {"Vzz_1e21_V_per_m2": -15.8, "asymmetry": 0.0, "Vzz_axis": "along c", "isotope": "191Ir", "quadrupole_coupling_size_MHz": 312, "highest_NQR_line_MHz": 156}, "Si": {"Vzz_1e21_V_per_m2": -0.197, "asymmetry": 0.0}}}, "structure": {"origin_choice": 2, "cell": {"a": 4.091, "c": 7.919}, "sites": [["La", "2c", 0.25, 0.25, 0.3108], ["Ir", "2a", 0.75, 0.25, 0], ["Si", "2c", 0.25, 0.25, 0.8335]], "relaxed_in": "r²SCAN", "starting_structure": "a calculated one from the Alexandria database"}, "ground_state": {"method": "r²SCAN", "program": "dft", "energy_above_hull_meV_per_atom": 81, "magnetic_order": "none"}, "notes_on_the_results": {"notes": ["By Löwdin's projections in the DFT code, Ir's d orbitals hold 8.00 electrons, and dxy + dx²−y² − (dxz + dyz)/2 − dz² is −0.11, with z along the axis of Vzz. These counts move charge from anions to cations, so they compare only between sites with like neighbours, and to about 0.03 electron. A positive imbalance makes Vzz more positive, but uneven p orbitals, which aren't counted, often outweigh it.", "The gradient at Ir is less sure than the known error says.", "The remaining notes are on the crystal's structure and ground state.", "The crystal lies 81 meV per atom above another structure of this formula, a measured one (COD 2107015) in space group P2_13."]}, "run_times": {"this_property": ["r²SCAN single point with electric field gradients (6 atoms, 294 k-points): 11 s on 4 vCPUs (Intel Xeon).", "r²SCAN single point (6 atoms, 294 k-points): 21 s on 4 vCPUs (Intel Xeon).", "Together these used 2.1 vCPU-minutes."]}}